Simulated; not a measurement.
{"formula": "Nd2O2(CN2)", "space_group": "P-3m1", "property": "lattice thermal conductivity", "of": {"temperature_K": 300}, "method": {"name": "the phonons' Boltzmann equation with three-phonon, four-phonon and isotope scattering, and wave-like tunnelling between branches, on forces from r²SCAN", "program": "Our DFT code, phono3py 4.13 and FourPhonon 1.3, with our own scripts for the force constants", "known_error": "In our test of r²SCAN near 300 K on 44 crystals that are bonded in three dimensions, it lay typically 13% above single crystals' measured values and 50% above polycrystals', and one in ten was off by a factor of 2."}, "notes": ["The crystal is taken as perfectly ordered, and any mixing of its elements on one kind of site, as in a solid solution, would usually lower the conductivity, and greatly if their masses differ widely.", "The conductivity is a mean over directions, for the perfect lattice as it is at 0 K, whether or not that survives to this temperature.", "The force constants were fitted to the forces in 114 randomly displaced supercells, with Born charges found by perturbation theory in our DFT code with r²SCAN.", "The strongest bonds set the cubic forces' share, which says little of a loosely held atom.", "The carriers' medians are weighted by the heat that each mode carries, and that of the free path needn't be the product of the other two. These medians follow whichever modes still carry the heat, so more scattering can raise them.", "The carriers' speed along a direction is only its part that way, and the figures that name no direction are of the mean.", "Branches are counted from the lowest at each wavevector.", "The phonons' mesh has 1,575 wavevectors, and a listed mode's share of the heat is that of all its equivalent wavevectors together. The modes nearest Γ also stand for the longer waves that the mesh misses, so their shares, and those of the lowest frequencies, depend on the mesh. The four-phonon rates are sampled at random, so the lifetime and share of a mode that is scattered mostly that way can be far off.", "Tunnelling between branches is in the conductivity, and is left out of the shares of the heat and of the medians.", "The 4f levels of Nd, which scatter phonons and hold heat in a real crystal, are left out.", "Wavevectors q are in the reciprocal axes of the conventional cell.", "Our tests of these vibrations against measurement had no crystal with a partly filled 4f shell in the core.", "The remaining notes are on the crystal's structure and ground state.", "Nd is calculated as trivalent, with its 4f electrons held in the core, so their moment and levels are left out. Its PAW file is pslibrary's, regenerated with an added f projector that was set by agreement with VASP.", "The gap in r²SCAN is usually too narrow, but the 4f levels that are left out, above all Pr's and Tb's, can really lie inside a wide gap, and make the real one narrower still."], "caution": "Some of these results are doubtful; see the notes after them.", "structure": {"cell": {"a": 3.904, "c": 8.341}, "sites": [["Nd", "2d", "1/3", "2/3", 0.3193], ["C", "1a", 0, 0, 0], ["O", "2d", "1/3", "2/3", 0.6034], ["N", "2c", 0, 0, 0.1473]], "relaxed_in": "r²SCAN", "starting_structure": "a calculated one from the Materials Project"}, "values": {"conductivity_W_per_m_K": 9.1, "conductivity_by_axis_W_per_m_K": {"a": 11, "b": 11, "c": 5.3}, "isotopically_pure_conductivity_W_per_m_K": 9.3, "conductivity_in_100_nm_grains_W_per_m_K": 6.4, "conductivity_by_axis_within_one_100_nm_grain_W_per_m_K": {"a": 7.7, "b": 7.7, "c": 3.7}, "frequency_below_which_heat_is_carried_in_100_nm_grains_cm-1": {"50%": 90, "90%": 175}, "percent_of_heat_by_the_lowest_three_branches_in_100_nm_grains": 70, "lattice_thermal_diffusivity_mm2_per_s": 4.7, "isochoric_heat_capacity_MJ_per_m3_K": 1.96, "heat_carriers": {"median_free_path_nm": 30, "median_speed_km_per_s": 2.8, "median_lifetime_ps": 11, "percent_of_heat_capacity_that_carries_half_the_heat": 2.9}, "heat_carriers_along_the_best_direction": {"median_speed_km_per_s": 2.2, "median_lifetime_ps": 10, "percent_of_heat_capacity_that_carries_half_the_heat": 2.1}, "heat_carriers_along_the_worst_direction": {"median_speed_km_per_s": 2.4, "median_lifetime_ps": 16, "percent_of_heat_capacity_that_carries_half_the_heat": 0.49}, "frequency_below_which_heat_is_carried_cm-1": {"50%": 72, "90%": 157}, "percent_of_heat_by_frequency_cm-1": {"0 to 20": 3, "20 to 40": 20, "40 to 60": 14, "60 to 80": 18, "80 to 100": 13, "100 to 120": 11, "120 to 140": 7, "140 to 160": 5, "160 to 180": 3, "180 to 200": 2, "over 200": 5}, "percent_of_heat_by_branch": {"1": 23, "2": 29, "3": 25, "4": 7, "5": 8, "6": 2, "7 to 21": 5}, "modes_that_carry_the_most_heat": [{"branch": 3, "at": "q = (1/15, 0, 0)", "equivalent_wavevectors": 6, "frequency_cm-1": 37, "speed_km_per_s": 5.6, "lifetime_ps": 64, "percent_of_heat": 6.0}, {"branch": 3, "at": "q = (1/15, 0, 1/7)", "equivalent_wavevectors": 6, "frequency_cm-1": 43, "speed_km_per_s": 4.7, "lifetime_ps": 32, "percent_of_heat": 1.9}, {"branch": 1, "at": "q = (1/15, 0, 0)", "equivalent_wavevectors": 6, "frequency_cm-1": 11, "speed_km_per_s": 2.1, "lifetime_ps": 120, "percent_of_heat": 1.6}, {"branch": 3, "at": "q = (1/15, 1/15, 1/7)", "equivalent_wavevectors": 12, "frequency_cm-1": 65, "speed_km_per_s": 4.9, "lifetime_ps": 15, "percent_of_heat": 1.6}, {"branch": 3, "at": "q = (0, 1/15, 1/7)", "equivalent_wavevectors": 6, "frequency_cm-1": 44, "speed_km_per_s": 4.6, "lifetime_ps": 26, "percent_of_heat": 1.5}, {"branch": 2, "at": "q = (1/15, 0, 0)", "equivalent_wavevectors": 6, "frequency_cm-1": 19, "speed_km_per_s": 2.9, "lifetime_ps": 57, "percent_of_heat": 1.4}, {"branch": 2, "at": "q = (0, 1/15, 1/7)", "equivalent_wavevectors": 6, "frequency_cm-1": 27, "speed_km_per_s": 3.2, "lifetime_ps": 54, "percent_of_heat": 1.4}, {"branch": 2, "at": "q = (1/15, 0, 1/7)", "equivalent_wavevectors": 6, "frequency_cm-1": 27, "speed_km_per_s": 3.2, "lifetime_ps": 55, "percent_of_heat": 1.4}], "heat_capacity_weighted_anharmonic_linewidth_percent_of_frequency": 2.6, "that_linewidth_without_four_phonon_scattering_percent": 1.5, "cubic_forces_at_classical_thermal_displacements_percent_of_harmonic": 16, "four_phonon_percent_of_heat_carrying_phonons_scattering": 16, "tunnelling_percent_of_conductivity": 4}, "ground_state": {"method": "r²SCAN", "program": "our DFT code", "energy_above_hull_meV_per_atom": 0, "magnetic_order_without_4f_moments": "none"}, "notes_on_the_results": {"notes": ["The conductivity would be 25% higher without four-phonon scattering, and 3% lower in the relaxation-time approximation.", "Our own correction for the longest sound waves, which phono3py's mesh samples poorly, gives 8% of the conductivity.", "The grains' walls are taken to scatter every phonon. The conductivity in grains includes 0.36 W/(m K) of tunnelling, which was calculated again with the walls' scattering added to the modes' widths. The values by axis within one grain include tunnelling.", "Tunnelling isn't calculated again for the mean values without four-phonon scattering and with one isotope of each element, but is held at 0.37 W/(m K).", "By the fitted force constants, the lowest optical mode at Γ is 95 cm⁻¹, moving the atoms mostly perpendicular to c, with 89% of its kinetic energy on Nd; and the lowest mode of the waves that double the cell, at A, is 16 cm⁻¹, moving the atoms mostly perpendicular to c, with 83% of its kinetic energy on Nd. Under 40 cm⁻¹ the fit can be off by tens of cm⁻¹, and can hide a weak instability. A mode can be low because its atoms are heavy, so these shares needn't show which atom is held most loosely.", "The widths and the four-phonon share may be too high, and the conductivity too low, since the crystal has stiff bonds, with phonons up to 2195 cm⁻¹, and where such bonds swing, as in a molecular ion, this method can overstate four-phonon scattering.", "A separate calculation of its harmonic spectrum, by frozen waves, found no imaginary mode at its own wavevectors.", "The remaining notes are on the crystal's structure and ground state.", "An estimate puts this formula's other structure higher. It rests on a stored DFT result in VASP's r²SCAN, shifted by a fit to the scale of our DFT code's r²SCAN. Only the shift depends on a structure that a learned potential relaxed."]}, "run_times": {"this_property": ["Drawing of randomly displaced supercells: 1 s on 4 vCPUs (AMD EPYC).", "Our DFT code, r²SCAN single point, 118 runs: from 8 s (21 atoms, 2×2×2 k-mesh) to 24 s (35 atoms, 2×2×2 k-mesh) on 4 vCPUs (AMD EPYC), summing to 29 min.", "Our DFT code, r²SCAN DFPT permittivity and Born charges with their ground state (7 atoms, 108 k-points, 144-point k-mesh for the field's response in a reduced basis, 400-point k-mesh for the sum of the electric susceptibility): 82 s on 4 vCPUs (AMD EPYC).", "phono3py and FourPhonon, phonon Boltzmann transport with three-phonon scattering and randomly sampled four-phonon processes, after a fit of force constants to given forces (7 atoms, 1,575 three-phonon q-points): 3.6 min on 16 vCPUs (Intel Xeon).", "Together these used 3.0 vCPU-hours."]}}